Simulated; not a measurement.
{"formula": "Cs2ZnO2", "space_group": "P2_1/c", "property": "band gap", "method": {"name": "HSE06, without phonons or spin–orbit coupling, but for the values that name the coupling", "program": "dft", "known_error": "In our tests on 31 oxides and halides of Zn, Cd, Ga, In, Ge, Sn or Sb, HSE06's gap was nearly always narrower than the measured one, by 0.55 eV on average."}, "notes": ["Coordinates of k are in the reciprocal axes of the conventional cell."], "values": {"band_gap_eV": 3.13, "gap_type": "indirect", "valence_top_at": "zone-boundary point k = (0.5, 0, 0)", "conduction_bottom_at": "Γ", "least_direct_gap_eV": 3.16, "least_direct_gap_at": "Γ", "band_gap_with_spin_orbit_eV": 3.13}, "structure": {"cell": {"a": 9.866, "b": 6.62, "c": 16.411, "beta": 117.3}, "sites": [["Cs", "4e", 0.0716, 0.0761, 0.1207], ["Cs", "4e", 0.1778, 0.5895, 0.2593], ["Cs", "4e", 0.3554, 0.6748, 0.5239], ["Cs", "4e", 0.4255, 0.1391, 0.6617], ["Zn", "4e", 0.0851, 0.0553, 0.4599], ["Zn", "4e", 0.2536, 0.1326, 0.3721], ["O", "4e", 0.1186, 0.588, 0.8614], ["O", "4e", 0.1302, 0.6175, 0.069], ["O", "4e", 0.2287, 0.2235, 0.9677], ["O", "4e", 0.3556, 0.1905, 0.3053]], "relaxed_in": "r²SCAN", "starting_structure": "a calculated one from the Materials Project"}, "ground_state": {"method": "r²SCAN", "program": "dft", "energy_above_hull_meV_per_atom": 0, "band_gap_eV": 2.23, "magnetic_order": "none"}, "notes_on_the_results": {"notes": ["Spin–orbit coupling doesn't change the gap in r²SCAN on this structure, and so is taken not to change HSE06's."]}, "run_times": {"this_property": ["HSE06 single point with band energies (40 atoms, 9 k-points, bands at 7 k-points): 38 s on 32 vCPUs (AMD EPYC).", "r²SCAN+SOC single point with band energies (40 atoms, 12 k-points, with a search for the band edges over many further k-points): 43 s on 16 vCPUs (AMD EPYC).", "Together these used 32 vCPU-minutes.", "Of these, the runs added for a study of the band edges with spin–orbit coupling (methods run: r²SCAN+SOC) used 11 vCPU-minutes.", "A calculation may also rest on runs that weren't added for it."]}}